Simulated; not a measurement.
{"formula": "Mg3CdTe4", "space_group": "P-43m", "property": "a dopant's or impurity's charge states, levels and formation energy", "of": {"defect": "Ti on Cd's site"}, "series": ["Guests on Cd's site in Mg3CdTe4 (P-43m)", "Ti on Cd's site in different crystals"], "results": {"r²SCAN+rVV10": {"method": {"name": "r²SCAN+rVV10 supercell at one k-point, searched from several starting structures in PBEsol, corrected for its size, and set against HSE06's band edges, with the energies of the states that are stable or nearly so from a larger supercell of 96 atoms", "program": "VASP 6.6.1 for the supercells and the alignment of the band edges, and our DFT code for the host's permittivities, gap in HSE06 and competing phases, with our own scripts for the search, the relaxations and the size correction", "known_error": "As it's run here, against 45 measured levels of 3d metals on a site (19 in Si or Ge), this method was 0.21 eV off on average, or 17% of the gap (101% at worst), and mostly too high, where guessing mid-gap is 24% off. Any that it didn't find in the gap (8) count as at its edge. That missed our pass mark, since it often mistook the change from one guest to another. As it's run here, 30 levels of 3d metals were 0.19 eV from measured ones on average, or 22% of their mean depth, and mostly too high. Any that it didn't find in the gap (1) count as at its edge. The tests of the method as it's run here weren't blind: the calculation, and our rules for which values count, were refined after results on those cases had been seen, though nothing was fitted to them. With earlier builds and no larger supercell, a blind test passed our mark on 28 levels of Ti to Cu, nearly all in tetrahedral semiconductors, whose depths were 0.18 eV from measured ones on average (21% of the mean depth), though both in gaps of over 3.5 eV were 0.8 eV too high. Formation energies were checked only for 8 interstitial 3d metals in Si, and were 0.43 eV (16%) from measured ones on average, and mostly too low.", "formation_energies": "They are VASP's, all lowered by 0.05 eV, which is our DFT code's difference from it on single points at a charge of 0, each with its own elements. That is because VASP's PAW files here are lighter."}, "values": {"host_band_gap_in_HSE06_eV": 2.75, "stable_charges": [2, 1, 0], "transition_levels": [{"charges": "+2/+1", "above_valence_band_eV": 0.48, "below_conduction_band_eV": 2.27}, {"charges": "+1/0", "above_valence_band_eV": 1.28, "below_conduction_band_eV": 1.48}], "formation_energy_with_fermi_level_at_valence_band_top_eV": {"+2": -0.73, "+1": -0.25, "0": 1.03, "-1": 4.32}, "formation_energy_with_fermi_level_in_mid_gap_eV": 1.03, "growth_for_these_energies": {"favours_the_defect": "most", "chemical_potentials_from_elements_at_0_K_eV": {"Ti": -0.69, "Cd": 0.0}, "in_equilibrium_with": ["elemental Cd", "solid CdTe from the Materials Project", "solid Ti₃Te₄ from the Materials Project"]}, "unpaired_electrons": {"+2": 0, "+1": 1, "0": 2}, "capture_of_a_carrier": {"charge_before": 1, "captures": "electron", "zero_phonon_line_eV": 1.47, "relaxation_energy_eV": 0.29, "mean_phonon_energy_meV": 25, "huang_rhys_factor": 11.9, "classical_barrier_to_nonradiative_capture_eV": 1.18, "emission_peak_if_radiative_eV": 1.18, "emission_width_at_300_K_eV": 0.3}, "further_charges_may_be_stable": true}, "bader_charges": {"method": "Bader's partition of r²SCAN+rVV10's density in our DFT code, on VASP's structures and spins, in units of e. They are usually much smaller than formal charges.", "by_the_cell's_charge": {"+2": {"guest": 1.57, "atom_that_it_replaces": 0.62, "nearest_neighbours": [{"element": "Te", "count": 4, "mean_charge": -1.24, "in_the_perfect_crystal": -1.36}]}, "+1": {"guest": 1.48, "atom_that_it_replaces": 0.62, "nearest_neighbours": [{"element": "Te", "count": 4, "mean_charge": -1.39, "in_the_perfect_crystal": -1.36}]}, "0": {"guest": 1.25, "atom_that_it_replaces": 0.62, "nearest_neighbours": [{"element": "Te", "count": 4, "mean_charge": -1.51, "in_the_perfect_crystal": -1.36}]}}}, "second_code": {"method": "Our DFT code repeated the stable states in r²SCAN+rVV10 as single points on VASP's structures and spins, with its own PAW files and its own energies of the elements. It then searched each for a lower electronic state, with the spin free and the atoms held. The structures, the band edges, any change in a larger supercell and any hydrogen-like estimate are taken from the first calculation, so those aren't checked.", "levels_above_valence_band": {"(+2/+1)": {"VASP_eV": 0.48, "dft_eV": 0.46, "difference_as_percent_of_the_gap": -0.8}, "(+1/0)": {"VASP_eV": 1.28, "dft_eV": 1.29, "difference_as_percent_of_the_gap": 0.4}}, "formation_energy_from_the_elements_in_mid_gap": {"VASP_eV": 0.39, "dft_eV": 0.34, "difference_as_percent": -12.6}, "search_by_charge": {"+2": "It found no state more than 0.05 eV lower.", "+1": "It found no state more than 0.05 eV lower.", "0": "It found no state more than 0.05 eV lower."}}, "g0w0": {"method": "Our DFT code ran G₀W₀ from r²SCAN, without spin–orbit coupling, on the host's own cell, with a k-mesh of 3×3×3, and on the defect's closed shells, with the supercell's 48 sites and one k-point. A closed shell's quasiparticle gives the level with the atoms held, and our own code corrects that for the cell's size, taking its charge as a point. VASP's energy of the relaxation that follows is added where an electron leaves, and subtracted where one arrives. A level that takes several electrons at once is the mean of its steps. These levels weren't converged in the cell's size or checked against measurements, and a d or f level can depend strongly on the functional from which G₀W₀ starts.", "host's_gap_eV": 3.29, "levels": {"(+2/+1)": {"r²SCAN+rVV10's_level_as_percent_of_HSE06's_gap": 17, "G₀W₀'s_level_above_its_valence_band_eV": 0.85, "as_percent_of_its_gap": 26, "steps": [{"from_charge": 2, "to_charge": 1, "G₀W₀'s_level_with_the_atoms_held_eV": 1.09, "r²SCAN+rVV10's_relaxation_energy_eV": 0.28, "change_in_a_larger_supercell_eV": 0.04}]}}}}, "HSE06": {"method": {"name": "HSE06 supercell at one k-point, with the atoms relaxed from where r²SCAN+rVV10 left them after a search in PBEsol, and corrected for its size, with r²SCAN+rVV10's changes of energy in a larger supercell of 96 atoms", "program": "Our DFT code, after the semilocal runs in VASP 6.6.1, with our own scripts for the search, the relaxations and the size correction", "known_error": "As it's run here, against 45 measured levels of 3d metals on a site (19 in Si or Ge), this method was 0.18 eV off on average, or 16% of the gap (101% at worst), where guessing mid-gap is 24% off. Any that it didn't find in the gap (7) count as at its edge. That missed our pass mark, since it often mistook the change from one guest to another. As it's run here, 30 levels of 3d metals were 0.18 eV from measured ones on average, or 21% of their mean depth. Any that it didn't find in the gap (5) count as at its edge. The tests of the method as it's run here weren't blind: the calculation, and our rules for which values count, were refined after results on those cases had been seen, though nothing was fitted to them."}, "values": {"host_band_gap_eV": 2.75, "stable_charges": [2, 1, 0], "transition_levels": [{"charges": "+2/+1", "above_valence_band_eV": 0.05, "below_conduction_band_eV": 2.7}, {"charges": "+1/0", "above_valence_band_eV": 1.07, "below_conduction_band_eV": 1.68}], "capture_of_a_carrier": {"charge_before": 1, "captures": "electron", "zero_phonon_line_eV": 1.68, "relaxation_energy_eV": 0.3, "mean_phonon_energy_meV": 25, "huang_rhys_factor": 12.0, "classical_barrier_to_nonradiative_capture_eV": 1.56, "emission_peak_if_radiative_eV": 1.38, "emission_width_at_300_K_eV": 0.31}}}, "DD-RSH-CAM": {"method": {"name": "DD-RSH-CAM supercell at one k-point, with the atoms relaxed from where r²SCAN+rVV10 left them after a search in PBEsol, and corrected for its size, with r²SCAN+rVV10's changes of energy in a larger supercell of 96 atoms", "program": "Our DFT code, after the semilocal runs in VASP 6.6.1, with our own scripts for the search, the relaxations and the size correction", "known_error": "As it's run here, against 42 measured levels of 3d metals on a site (19 in Si or Ge), this method was 0.23 eV off on average, or 19% of the gap (89% at worst), where guessing mid-gap is 24% off. Any that it didn't find in the gap (7) count as at its edge. That missed our pass mark, since it often mistook the change from one guest to another. It gave no value for 3 more. As it's run here, 27 levels of 3d metals were 0.44 eV from measured ones on average, or 51% of their mean depth. We count that as a miss. Any that it didn't find in the gap (7) count as at its edge. It gave no value for 3 more, which may be the harder ones. The tests of the method as it's run here weren't blind: the calculation, and our rules for which values count, were refined after results on those cases had been seen, though nothing was fitted to them."}, "values": {"host_band_gap_eV": 3.35, "stable_charges": [1, 0], "transition_levels": [{"charges": "+1/0", "above_valence_band_eV": 1.06, "below_conduction_band_eV": 2.3}]}}}, "formation_energy_from_the_elements_in_mid_gap": {"about": "The guest comes from its element at 0 K, and any atom that it replaces returns to its own, so no compound limits their chemical potentials. The Fermi level is in the middle of HSE06's gap, and each method has its own lowest charge there. The elements have r²SCAN's structures and magnetic orders in each method, but for weak moments and moves worth under 0.05 eV, and any change that r²SCAN found in a larger supercell is added in each. Unless it's noted otherwise, the r²SCAN and rev-vdW-DF2 values are VASP's, shifted by our DFT code's difference from it on single points in r²SCAN. The HSE06 value comes from the same code and supercells as its levels, with no dispersion forces. The rev-vdW-DF2 value comes from single points in VASP on r²SCAN's structures and spins, at each charge within 0.5 eV of the lowest in r²SCAN. HSE06's and rev-vdW-DF2's formation energies haven't been checked against measurements. The charge in mid-gap is 0 in r²SCAN+rVV10, 0 in HSE06, +1 in rev-vdW-DF2. HSE06's value rests on elemental Ti, and a hybrid is poorly suited to a metal with partly filled d bands.", "r²SCAN+rVV10": {"program": "VASP, shifted towards our DFT code", "charge": 0, "energy_eV": 0.34}, "HSE06": {"program": "our DFT code", "charge": 0, "energy_eV": -0.1, "by_charge_with_fermi_level_at_valence_band_top_eV": {"+2": -1.22, "+1": -1.17, "0": -0.1}}, "rev-vdW-DF2": {"program": "VASP, shifted towards our DFT code", "charge": 1, "energy_eV": 0.66}, "agreement": {"on_the_sign": "too near zero to tell", "spread_eV": 0.76, "spread_as_percent_of_the_mean_size": 207}}, "explaining_quantities": {"about": "These are for the first supercell, and the charges that came out stable, except those whose energy is only an estimate. Each functional relaxes from the last one's structure, and stops once it's predicted to gain under 8 meV more (16 in r²SCAN, after its first step), so distances may be a few hundredths of an Å off its own minimum, or still the last one's. One k-point can split bonds that should be equal, by as much as 6% for a soft centre in a narrow gap, and so a splitting of that size doesn't show a real distortion. A guest's move off its site may be false too. Orbitals are Kohn–Sham ones at the supercell's one k-point, which misses the band edges, and count from that functional's own valence-band top with no correction for the cell's charge, so they aren't transition levels. The nearest atoms needn't all be bonded.", "host_band_edges_on_r²SCAN+rVV10's_structure_with_the_mean_potentials_aligned": {"r²SCAN+rVV10": {"valence_band_top_eV": 0.0, "conduction_band_bottom_eV": 2.4}, "HSE06": {"valence_band_top_eV": -0.29, "conduction_band_bottom_eV": 2.46}}, "host_static_permittivity_in_r²SCAN_principal_values": [7.9, 7.9, 7.9], "r²SCAN+rVV10": {"moments_and_shares": "within VASP's atomic spheres", "nearest_atoms_of_the_replaced_atom_Å": {"Te": [2.83, 2.83, 2.83, 2.83]}, "by_charge": {"+2": {"no_atom_moved_in_this_functional": true, "nearest_atoms_Å": {"Te": [2.64, 2.64, 2.64, 2.64]}, "guest_off_its_site_Å": 0.01, "largest_move_of_a_host_atom_Å": 0.2, "the_cell's_moment_μB": 0, "highest_filled_orbital": {"eV": -0.38, "percent_on_the_guest": 0}, "lowest_empty_orbital": {"eV": 0.88, "percent_on_the_guest": 88}}, "+1": {"no_atom_moved_in_this_functional": true, "nearest_atoms_Å": {"Te": [2.71, 2.71, 2.71, 2.71]}, "guest_off_its_site_Å": 0.01, "largest_move_of_a_host_atom_Å": 0.13, "the_cell's_moment_μB": 1, "moment_on_the_guest_μB": 0.96, "highest_filled_orbital": {"eV": 0.56, "percent_on_the_guest": 86}, "lowest_empty_orbital": {"eV": 1.13, "percent_on_the_guest": 90}}, "0": {"nearest_atoms_Å": {"Te": [2.81, 2.81, 2.81, 2.81]}, "guest_off_its_site_Å": 0.0, "largest_move_of_a_host_atom_Å": 0.03, "the_cell's_moment_μB": 2, "moment_on_the_guest_μB": 1.65, "highest_filled_orbital": {"eV": 1.38, "percent_on_the_guest": 92}, "lowest_empty_orbital": {"eV": 2.79, "percent_on_the_guest": 79}}}}, "HSE06": {"moments_and_shares": "Hirshfeld's and Voronoi's, in our DFT code", "nearest_atoms_of_the_replaced_atom_Å": {"Te": [2.83, 2.83, 2.83, 2.83]}, "by_charge": {"+2": {"nearest_atoms_Å": {"Te": [2.62, 2.62, 2.62, 2.62]}, "guest_off_its_site_Å": 0.01, "largest_move_of_a_host_atom_Å": 0.22, "the_cell's_moment_μB": 0, "highest_filled_orbital": {"eV": -0.39, "percent_on_the_guest": 0}, "lowest_empty_orbital": {"eV": 1.57, "percent_on_the_guest": 73}}, "+1": {"nearest_atoms_Å": {"Te": [2.72, 2.72, 2.73, 2.73]}, "guest_off_its_site_Å": 0.01, "largest_move_of_a_host_atom_Å": 0.12, "the_cell's_moment_μB": 1, "moment_on_the_guest_μB": 0.99, "highest_filled_orbital": {"eV": -0.24, "percent_on_the_guest": 31}, "lowest_empty_orbital": {"eV": 1.93, "percent_on_the_guest": 77}}, "0": {"no_atom_moved_in_this_functional": true, "nearest_atoms_Å": {"Te": [2.81, 2.81, 2.81, 2.81]}, "guest_off_its_site_Å": 0.0, "largest_move_of_a_host_atom_Å": 0.03, "the_cell's_moment_μB": 2, "moment_on_the_guest_μB": 1.79, "highest_filled_orbital": {"eV": 0.78, "percent_on_the_guest": 76}, "lowest_empty_orbital": {"eV": 3.5, "percent_on_the_guest": 30}}}}, "DD-RSH-CAM": {"moments_and_shares": "Hirshfeld's and Voronoi's, in our DFT code", "nearest_atoms_of_the_replaced_atom_Å": {"Te": [2.84, 2.84, 2.84, 2.84]}, "by_charge": {"+1": {"nearest_atoms_Å": {"Te": [2.74, 2.74, 2.74, 2.74]}, "guest_off_its_site_Å": 0.01, "largest_move_of_a_host_atom_Å": 0.11, "the_cell's_moment_μB": 1, "moment_on_the_guest_μB": 1.01, "highest_filled_orbital": {"eV": -0.36, "percent_on_the_guest": 0}, "lowest_empty_orbital": {"eV": 2.77, "percent_on_the_guest": 75}}, "0": {"nearest_atoms_Å": {"Te": [2.85, 2.85, 2.85, 2.85]}, "guest_off_its_site_Å": 0.0, "largest_move_of_a_host_atom_Å": 0.01, "the_cell's_moment_μB": 2, "moment_on_the_guest_μB": 1.84, "highest_filled_orbital": {"eV": -0.07, "percent_on_the_guest": 48}, "lowest_empty_orbital": {"eV": 4.23, "percent_on_the_guest": 11}}}}}, "structure": {"host": {"relaxed_in": "r²SCAN+rVV10", "relaxed_by": "our DFT code", "cell": {"a": 6.458}, "sites": [["Mg", "3c", 0, 0.5, 0.5], ["Cd", "1a", 0, 0, 0], ["Te", "4e", 0.2529, 0.2529, 0.2529]], "starting_structure": "an ordered model of a disordered alloy, made by putting other elements into a structure from the Materials Project or the Crystallography Open Database and relaxing it with the learned potential PET-OMat"}, "defect_in_r²SCAN+rVV10": {"supercell_vectors_Å": [[6.458, -6.458, 6.458], [6.458, -6.458, -6.458], [6.458, 12.917, 0.0]], "the_16_nearest_atoms_from_the_guest_by_charge_Å": {"+2": [["Te", -1.52, -1.54, 1.51], ["Te", 1.53, 1.52, 1.52], ["Te", 1.52, -1.54, -1.52], ["Te", -1.52, 1.53, -1.53], ["Mg", 3.26, 0.05, -3.24], ["Mg", -3.25, -0.07, -3.25], ["Mg", -3.26, 0.04, 3.25], ["Mg", 0.08, 3.26, -3.25], ["Mg", -0.04, 3.26, 3.25], ["Mg", -3.26, 3.26, 0.05], ["Mg", 3.28, 3.25, -0.06], ["Mg", 0.06, -3.28, 3.25], ["Mg", -0.07, -3.28, -3.25], ["Mg", 3.28, -0.06, 3.25], ["Mg", 3.27, -3.28, 0.05], ["Mg", -3.27, -3.27, -0.06]], "+1": [["Te", 1.57, 1.56, 1.56], ["Te", -1.56, -1.57, 1.56], ["Te", -1.56, 1.56, -1.57], ["Te", 1.56, -1.57, -1.57], ["Mg", -0.02, 3.24, 3.22], ["Mg", 0.04, 3.23, -3.23], ["Mg", -3.24, 0.02, 3.23], ["Mg", 3.24, 0.03, -3.23], ["Mg", -3.23, -0.04, -3.24], ["Mg", 0.03, -3.25, 3.22], ["Mg", -0.04, -3.25, -3.23], ["Mg", 3.25, -0.03, 3.23], ["Mg", -3.24, 3.24, 0.02], ["Mg", 3.25, 3.23, -0.04], ["Mg", -3.24, -3.24, -0.04], ["Mg", 3.24, -3.25, 0.02]], "0": [["Te", -1.62, -1.62, 1.62], ["Te", 1.62, 1.62, 1.63], ["Te", 1.62, -1.63, -1.62], ["Te", -1.62, 1.62, -1.62], ["Mg", 3.23, 0.0, -3.23], ["Mg", 0.0, 3.23, -3.22], ["Mg", -3.23, 0.0, -3.23], ["Mg", 0.0, -3.23, -3.22], ["Mg", -3.22, 0.0, 3.23], ["Mg", 3.23, 3.23, 0.01], ["Mg", -3.23, 3.23, 0.0], ["Mg", -3.23, -3.23, 0.01], ["Mg", 0.01, 3.23, 3.23], ["Mg", 0.0, -3.24, 3.23], ["Mg", 3.23, 0.0, 3.24], ["Mg", 3.23, -3.23, 0.0]]}}}, "notes": {"on all the methods": ["Charges from +2 to −4 were calculated, in a supercell of 48 atoms whose images lie 11.2 Å apart. There, at one mean-value k-point, away from Γ, VASP relaxed 49 defect structures with PBEsol, and then, with r²SCAN+rVV10, the best at each charge that the defect held. A relaxation stops, often at its first step in the second functional, once it is predicted to gain under 4 meV more in the first or 8 meV in the second (16 after its first step), and that gain is counted. One that runs out of steps may have up to 50 meV left. The size correction (after Kumagai and Oba) uses a static permittivity of 7.9. Of the structures in PBEsol, 12 began from random distortions, at charges of +2, +1 and 0. Where PBEsol left other forms near the best there, the lowest few were relaxed in r²SCAN+rVV10 too. Last, three in PBEsol began from the best structure of a nearby charge. That stage found no clearly lower state that is counted.", "Only the nearest neighbours are listed, so longer bonds may be left out.", "Every value leaves out spin–orbit coupling, which in r²SCAN+rVV10 narrows the host's gap by 0.26 eV (11%).", "The host was relaxed with its symmetry kept. On a coarser k-mesh that both codes took, VASP's gap with the supercell's PAW files differs from our DFT code's in HSE06 by −0.081 eV (−3.0%), and in DD-RSH-CAM by −0.085 eV (−2.5%). The conduction-band bottom is set by our DFT code's gap, so depths below it from VASP's cells would change by as much against VASP's own.", "DD-RSH-CAM's share of exact exchange comes from the electronic permittivity in r²SCAN, and wasn't made self-consistent. Fitted to the screening in the random-phase approximation on r²SCAN's bands, its inverse range is 1.11 Å⁻¹.", "The search can still miss a lower structure. In 91 settled defects of a random sample, twelve further random starting structures at each charge that they held lowered the least energy at some Fermi level by over 0.1 eV in 11, in r²SCAN's first supercell. The median of those falls was 0.4 eV (17% of the gap), and the largest 1.9 eV. Counting unstable charges too, 27 of 424 states fell by over 0.1 eV. This record's values include no such further random structures.", "To scale any error here, 0.1 eV is 3.6% of this crystal's gap in HSE06. The tests and other runs of ours that the methods' notes cite mostly used earlier builds of the programs."], "on r²SCAN+rVV10": ["At a charge of −4, HSE06's search found another spin lower, by up to 1.05 eV. That may not have been run or counted in r²SCAN, so its energy there may be too high, and a level wrong or missing.", "Aligned by the mean electrostatic potential, HSE06's valence-band top lies 0.29 eV below r²SCAN+rVV10's, and its conduction-band bottom 0.06 eV above r²SCAN+rVV10's, whose gap is 2.40 eV with the supercell's settings. Unless it is said below, a deep level stays put while those edges move, so its depth changes by that edge's shift.", "With r²SCAN+rVV10, VASP also relaxed the states that are stable or nearly so in a larger supercell, of 96 atoms whose images lie 15.8 Å apart, and corrected them likewise. That changed their energies by −0.06 eV at +2, −0.02 eV at +1 and −0.01 eV at 0. The results include those changes, while the structures and the relaxation that follows a capture are the first cell's. Any other charge takes the change of the nearest one that was repeated. Counting from the valence-band top, the first cell alone gave (+2/+1) at 0.44 eV; (+1/0) at 1.27 eV.", "At a charge of +2, it has 4 Te at 2.64 Å, where Cd had 4 Te at 2.83 Å. At a charge of +1, with one unpaired electron and 90% of the atoms' spin on one Ti, it has 4 Te at 2.71 Å, where Cd had 4 Te at 2.83 Å. At a charge of 0, with two unpaired electrons and 95% of the atoms' spin on one Ti, it has 4 Te at 2.81 Å, where Cd had 4 Te at 2.83 Å.", "These energies put the crystal 1 meV per atom above its competing phases of other formulas, which is within the functional's error, so it is taken as level with them, which narrows the chemical potentials' range or fixes them.", "At a charge of +1 the defect can capture an electron from the conduction-band bottom, which frees 1.47 eV. The atoms then move, by 2.7 amu^½ Å in mass-weighted distance, and give 0.29 eV to phonons, so the emission peaks at 1.18 eV. Of that relaxation, 0.09 eV is the correction for the cell's size, mostly for the ions' polarisation beyond it. The motion and its forces are only those within the cell. By the forces that set off that motion, the phonons' mean energy is 25 meV, and so the Huang–Rhys factor is 12. That makes the band 0.20 eV wide at half its height in the cold, and 0.30 eV at 300 K. The two states' parabolas cross 1.2 eV up, which is the classical barrier to capture without light. Any error in HSE06's gap passes into these energies. Stiff modes rule the phonons' mean energy, so the Huang–Rhys factor is a lower bound. This isn't the light of a transition within Ti's own d or f shells, which wasn't calculated. In our tests of an earlier version of this method in GaN, emission peaks were 0.15 to 0.9 eV too low, or 4 to 26% of its gap.", "Where Ti has a partly filled d or f shell, its levels are less sure, since r²SCAN misplaces such a shell.", "With the Fermi level at the valence-band top, the formation energy is 7.78 eV at a charge of −2 and 11.71 eV at −3. By these runs those charges are never stable, and in a larger cell the defect may not keep them.", "No formation energy is given at a charge of −4, where the spin that lay lowest in PBEsol had some of its charge in a band, so that the one that was kept may be an excited state.", "With the Fermi level less than 0.37 eV above the valence-band top its energy is below zero, so it would form until it had pushed the Fermi level back.", "HSE06 often makes so wide a gap too narrow, by a few tenths of an eV or, in the widest, by over 2 eV, so levels may lie further from one edge or both than is given, and one just inside the true gap may be missed. The edges' error also passes into the formation energies of charged states, and of those with a shallow or localised carrier.", "The chemical potentials rest on energies at 0 K in r²SCAN+rVV10, by our DFT code, of the elements, the host and any competing phases, each relaxed within its symmetry and searched for lower magnetic states in small cells. Those phases were picked from lists of known and predicted crystals by earlier calculations and learned potentials' estimates, so one may have been missed. Unmeasured cells that seem to be only the host with a little of the guest weren't counted."], "on HSE06": ["Our DFT code then relaxed the perfect cell and eight of the defect's structures in HSE06, on the same lattice but without dispersion forces. The perfect cell's atoms hardly moved. The valence-band top and the gap of 2.75 eV are HSE06's by our DFT code for the crystal's own cell, whose atoms were relaxed likewise, but on a k-mesh and with its symmetry kept. That hardly changed the gap.", "At each structure's end our DFT code searched for a lower electronic state, with the net spin free. The atoms were held in that search, so it can miss a state that is lower only once they have moved. At a charge of −4 the state that counts is that search's, with four unpaired electrons, and lies 1.05 eV below the state with no net spin from which the search began, which is part of its gain on relaxing.", "With r²SCAN+rVV10, VASP also relaxed the states that are stable or nearly so in a larger supercell, of 96 atoms whose images lie 15.8 Å apart, and corrected them likewise. That changed their energies by −0.06 eV at +2, −0.02 eV at +1 and −0.01 eV at 0. HSE06 wasn't run in that cell, and its energies at those charges are given the same changes. Any other charge takes the change of the nearest one that was repeated.", "As the Fermi level rises through the gap, the defect's charge goes from +2 to +1, then 0. (+2/+1) lies 0.05 eV above the valence-band top and 2.70 eV below the conduction-band bottom. (+1/0) lies 1.07 eV above the valence-band top and 1.68 eV below the conduction-band bottom. No negative state was found to be stable in the gap.", "Counting from the valence-band top, the study from r²SCAN+rVV10's energies, in the same gap, has (+2/+1) at 0.48 eV; (+1/0) at 1.28 eV.", "At a charge of +2, it has 4 Te at 2.62 Å, where Cd had 4 Te at 2.83 Å. At a charge of +1, with one unpaired electron and 97% of the atoms' spin on one Ti, it has 4 Te at 2.73 Å, where Cd had 4 Te at 2.83 Å. At a charge of 0, with two unpaired electrons and 90% of the atoms' spin on one Ti, it has 4 Te at 2.81 Å, where Cd had 4 Te at 2.83 Å.", "The defect's own relaxation in HSE06 gained 0.01 eV at +2, 0.01 eV at +1, 0.00 eV at 0, 0.01 eV at −1, 0.01 eV at −2, 0.02 eV at −3 and 1.13 eV at −4.", "At a charge of +1 the defect can capture an electron from the conduction-band bottom, which frees 1.68 eV. The atoms then move, by 2.5 amu^½ Å in mass-weighted distance, and give 0.30 eV to phonons, so the emission peaks at 1.38 eV. Of that relaxation, 0.10 eV is the correction for the cell's size, mostly for the ions' polarisation beyond it. The motion and its forces are only those within the cell. By the forces that set off that motion, the phonons' mean energy is 25 meV, and so the Huang–Rhys factor is 12. That makes the band 0.21 eV wide at half its height in the cold, and 0.31 eV at 300 K. The two states' parabolas cross 1.6 eV up, which is the classical barrier to capture without light. Any error in HSE06's gap passes into these energies. Stiff modes rule the phonons' mean energy, so the Huang–Rhys factor is a lower bound. This isn't the light of a transition within Ti's own d or f shells, which wasn't calculated. This hybrid's light, as it's calculated here, wasn't checked against measurement.", "Where Ti has a partly filled d or f shell, its levels are less sure, since its starting structures and spins come from semilocal functionals, and a hybrid too can misplace such a shell. That near the valence-band top, and at so high a charge, (+2/+1) may not lie in the gap at all, given the error of the correction for the cell's size.", "HSE06 often makes so wide a gap too narrow, by a few tenths of an eV or, in the widest, by over 2 eV, so levels may lie further from one edge or both than is given, and one just inside the true gap may be missed."], "on DD-RSH-CAM": ["Our DFT code then relaxed the perfect cell and eight of the defect's structures in DD-RSH-CAM, on the same lattice but without dispersion forces. The perfect cell's atoms moved by up to 0.01 Å, which gained 0.00 eV, and the defect's structures were given the same moves beforehand. The valence-band top and the gap of 3.36 eV are DD-RSH-CAM's by our DFT code for the crystal's own cell, whose atoms were relaxed likewise, but on a k-mesh and with its symmetry kept. That narrowed the gap by 0.01 eV. DD-RSH-CAM's share of exact exchange falls from 100% at short range to 18% at long range, which is the inverse of the crystal's electronic permittivity, and is half way between at 0.4 Å.", "At each structure's end our DFT code searched for a lower electronic state, with the net spin free. The atoms were held in that search, so it can miss a state that is lower only once they have moved. For the states that count it found none more than 0.03 eV lower.", "With r²SCAN+rVV10, VASP also relaxed the states that are stable or nearly so in a larger supercell, of 96 atoms whose images lie 15.8 Å apart, and corrected them likewise. That changed their energies by −0.06 eV at +2, −0.02 eV at +1 and −0.01 eV at 0. DD-RSH-CAM wasn't run in that cell, and its energies at those charges are given the same changes. Any other charge takes the change of the nearest one that was repeated.", "As the Fermi level rises through the gap, the defect's charge goes from +1 to 0. (+1/0) lies 1.06 eV above the valence-band top and 2.30 eV below the conduction-band bottom. No negative state was found to be stable in the gap.", "Counting from the valence-band top, the study from r²SCAN+rVV10's energies, in HSE06's gap of 2.8 eV, has (+2/+1) at 0.48 eV; (+1/0) at 1.28 eV. That puts (+2/+1) 2.27 eV and (+1/0) 1.47 eV below HSE06's conduction-band bottom.", "At a charge of +1, with one unpaired electron and 97% of the atoms' spin on one Ti, it has 4 Te at 2.74 Å, where Cd had 4 Te at 2.84 Å. At a charge of 0, with two unpaired electrons and 92% of the atoms' spin on one Ti, it has 4 Te at 2.85 Å, where Cd had 4 Te at 2.84 Å.", "The defect's own relaxation in DD-RSH-CAM gained 0.02 eV at +2, 0.01 eV at +1, 0.01 eV at 0, 0.01 eV at −1, 0.04 eV at −2 and 0.03 eV at −3.", "At a charge of +1 the defect can capture an electron from the conduction-band bottom, which frees 2.30 eV. Of that relaxation, 0.10 eV is the correction for the cell's size, mostly for the ions' polarisation beyond it. The motion and its forces are only those within the cell. By the forces that set off that motion, the phonons' mean energy is 25 meV, and so the Huang–Rhys factor is 14. That makes the band 0.22 eV wide at half its height in the cold, and 0.32 eV at 300 K. The two states' parabolas cross 2.8 eV up, which is the classical barrier to capture without light. Any error in DD-RSH-CAM's gap passes into these energies. Stiff modes rule the phonons' mean energy, so the Huang–Rhys factor is a lower bound. This isn't the light of a transition within Ti's own d or f shells, which wasn't calculated. This hybrid's light, as it's calculated here, wasn't checked against measurement.", "Where Ti has a partly filled d or f shell, its levels are less sure, since its starting structures and spins come from semilocal functionals, and a hybrid too can misplace such a shell.", "These further numbers aren't settled. A state at a charge of −4 isn't counted, since our DFT code's search led to an electronic state 1.56 eV lower, for which there is no sound result. A state at a charge of −4 isn't counted, since in the hybrid even the atoms far from the defect moved a long way. If they are counted, then by DD-RSH-CAM's own states, at +2, +1, 0, −1, −2, −3 and −4, the uncounted state at a charge of −4 misses being stable by 5.05 eV, and the uncounted state at a charge of −4 misses being stable by 3.75 eV."]}, "run_times": ["HSE06 single point, with a search for lower states, in our DFT code, 2 runs (48 atoms): 219 to 905 s each on 8 vCPUs (AMD EPYC, Intel Xeon).", "HSE06 relaxation, with a search for lower states, in our DFT code, 10 runs (48 atoms): 130 to 5,889 s each on 8 vCPUs (AMD EPYC, Intel Xeon).", "HSE06 band edges of the host in our DFT code, 2 runs (8 atoms): 9 to 11 s each on 16 vCPUs (AMD EPYC).", "HSE06 relaxation of the host's own cell in our DFT code (8 atoms): 12 s on 8 vCPUs (Intel Xeon).", "DD-RSH-CAM single point, with a search for lower states, in our DFT code, 2 runs (48 atoms): 329 to 1,419 s each on 8 vCPUs (AMD EPYC, Intel Xeon).", "DD-RSH-CAM relaxation, with a search for lower states, in our DFT code, 9 runs (48 atoms): 253 to 12,160 s each on 8 vCPUs (AMD EPYC, Intel Xeon).", "DD-RSH-CAM band edges of the host in our DFT code, 2 runs (8 atoms): 10 to 13 s each on 16 vCPUs (AMD EPYC).", "DD-RSH-CAM relaxation of the host's own cell in our DFT code (8 atoms): 51 s on 8 vCPUs (Intel Xeon).", "HSE06 single point of a reference in our DFT code, 2 runs (2 atoms): 21 to 24 s each on 8 vCPUs (AMD EPYC).", "r²SCAN+rVV10 single point, with a search for lower states, in our DFT code, 4 runs (48 atoms): 113 to 306 s each on 8 vCPUs (Intel Xeon).", "r²SCAN+rVV10 single point of a reference in our DFT code, 2 runs (2 atoms): 4 to 9 s each on 8 vCPUs (AMD EPYC).", "G₀W₀ of the host in our DFT code (8 atoms): 9 s on 16 vCPUs (AMD EPYC).", "G₀W₀ of a doped supercell in our DFT code (48 atoms): 95 s on 16 vCPUs (AMD EPYC)."]}